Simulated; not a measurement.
{"formula": "HgBeS2", "space_group": "I-42d", "property": "point defect", "of": {"defect": "S on Hg's site"}, "method": {"name": "r²SCAN supercell at one k-point, searched from several starting structures in PBEsol, corrected for its size, and set against HSE06's band edges", "program": "VASP 6.6.1, with our DFT code for the band edges and the permittivity, and pydefect 0.10.1 for the correction"}, "notes": ["Charges from +4 to −2 were calculated, in a supercell of 48 atoms whose images lie 10.1 Å apart. There, at one mean-value k-point, away from Γ, VASP relaxed 27 defect structures with PBEsol, and then, with r²SCAN, the best at each charge that the defect held. A relaxation stops, often at its first step in the second functional, once it is predicted to gain under 4 meV more in the first or 8 meV in the second, and that gain is counted. One that runs out of steps may have up to 50 meV left. The size correction (after Kumagai and Oba) uses a static permittivity of 12.8 to 19.1 by axis.", "The remaining notes are on the crystal's structure and ground state.", "The gap in r²SCAN is typically 20 to 30% too narrow, by our tests."], "caution": "Some of these results are doubtful; see the notes after them.", "structure": {"cell": {"a": 5.481, "c": 10.228}, "sites": [["Hg", "4a", 0, 0, 0], ["Be", "4b", 0, 0, 0.5], ["S", "8d", 0.3182, 0.25, 0.125]], "relaxed_in": "r²SCAN", "starting_structure": "a calculated one from the Alexandria database"}, "values": {"host_band_gap_eV": 2.5, "stable_charges": [2, 1, 0, -1, -2], "transition_levels": [{"charges": "+2/+1", "above_valence_band_eV": 0.17, "below_conduction_band_eV": 2.33}, {"charges": "+1/0", "above_valence_band_eV": 0.65, "below_conduction_band_eV": 1.84}, {"charges": "0/-1", "above_valence_band_eV": 1.73, "below_conduction_band_eV": 0.77}, {"charges": "-1/-2", "above_valence_band_eV": 2.01, "below_conduction_band_eV": 0.48}], "formation_energy_with_fermi_level_at_valence_band_top_eV": {"+3": 1.46, "+2": 0.85, "+1": 1.01, "0": 1.66, "-1": 3.39, "-2": 5.4}, "formation_energy_with_fermi_level_in_mid_gap_eV": 1.66, "growth_for_these_energies": {"favours_the_defect": "most", "chemical_potentials_from_elements_at_0_K_eV": {"S": 0.0, "Hg": -0.48}, "in_equilibrium_with": ["the phases into which the crystal would decompose, in its place", "elemental S", "solid HgS from the Materials Project"]}, "opposite_growth": {"chemical_potentials_from_elements_at_0_K_eV": {"S": -0.48, "Hg": 0.0}, "in_equilibrium_with": ["the phases into which the crystal would decompose, in its place", "elemental Hg", "solid HgS from the Materials Project"], "adds_to_formation_energy_eV": 0.96}, "unpaired_electrons": {"+2": 0, "+1": 1, "0": 0, "-1": 1, "-2": 0}, "capture_of_a_carrier": {"charge_before": -1, "captures": "hole", "zero_phonon_line_eV": 1.73, "relaxation_energy_eV": 0.93, "mean_phonon_energy_meV": 21, "huang_rhys_factor": 43.8, "classical_barrier_to_nonradiative_capture_eV": 0.17, "emission_peak_if_radiative_eV": 0.8, "emission_width_at_300_K_eV": 0.53}}, "ground_state": {"method": "r²SCAN", "program": "our DFT code", "energy_above_hull_meV_per_atom": 45, "magnetic_order": "none"}, "notes_on_the_results": {"notes": ["Aligned by the mean electrostatic potential, HSE06's valence-band top lies 0.40 eV below r²SCAN's, and its conduction-band bottom 0.18 eV above r²SCAN's, whose gap is 1.91 eV with the supercell's settings. These values leave out spin–orbit coupling, which hardly changes the ground state's gap. Unless it is said below, a deep level stays put while those edges move, so its depth changes by that edge's shift.", "At a charge of +2, it has 2 S at 2.04 to 2.09 Å, where Hg had 4 S at 2.56 Å (of which 2 S are now 2.81 to 2.93 Å away), and lies 0.4 Å off the site. At a charge of +1, with one unpaired electron and 70% of the atoms' spin on three S, it has 2 S at 2.07 to 2.12 Å, where Hg had 4 S at 2.56 Å (of which 2 S are now 2.96 to 2.99 Å away), and lies 0.6 Å off the site. At a charge of 0, it has 2 S at 2.10 to 2.14 Å, where Hg had 4 S at 2.56 Å (of which 2 S are now 2.95 to 3.23 Å away), and lies 0.7 Å off the site. At a charge of −1, with one unpaired electron and 56% of the atoms' spin on one S, it has 1 S at 2.03 Å, where Hg had 4 S at 2.56 Å (of which 3 S are now 2.83 to 3.29 Å away), and lies 0.9 Å off the site. At a charge of −2, it has 1 S at 2.04 Å, where Hg had 4 S at 2.56 Å (of which 3 S are now 3.04 to 3.40 Å away), and lies 1.3 Å off the site.", "These energies put the crystal 45 meV per atom above its competing phases of other formulas, so it is taken as level with them, which narrows the chemical potentials' range or fixes them.", "At a charge of −1 the defect can capture a hole from the valence-band top, which frees 1.73 eV. The atoms then move, by 6.5 amu^½ Å in mass-weighted distance, and give 0.93 eV to phonons, so the emission peaks at 0.80 eV. Of that relaxation, 0.14 eV is the correction for the cell's size, mostly for the ions' polarisation beyond it. The motion and its forces are only those within the cell. By the forces that set off that motion, the phonons' mean energy is 21 meV, and so the Huang–Rhys factor is 44. That makes the band 0.33 eV wide at half its height in the cold, and 0.53 eV at 300 K. The two states' parabolas cross 0.17 eV up, which is the classical barrier to capture without light. Any error in HSE06's gap passes into these energies. Stiff modes rule the phonons' mean energy, so the Huang–Rhys factor is a lower bound. In our tests in GaN, this method's emission peaks were 0.15 to 0.9 eV too low.", "That near the valence-band top, and at so high a charge, (+2/+1) may not lie in the gap at all, given the error of the correction for the cell's size.", "At a charge of +3, where it isn't stable, the last carriers may be the band's own, which only so small a cell holds near the defect. The level (+2/+1) lies inside r²SCAN's own valence band, and would leave the gap if it moved with that edge to HSE06's. Only the nearest neighbours are listed, so longer bonds may be left out. HSE06 often makes so wide a gap too narrow, by a few tenths of an eV or, in the widest, by over 2 eV, so levels may lie further from one edge or both than is given, and one just inside the true gap may be missed. The edges' error also passes into the formation energies of charged states, and of those with a shallow or localised carrier."], "on_the_method": {"known_error": "This sort of defect wasn't checked systematically, but donors' levels deeper than 0.1 eV were 0.4 eV from measured ones on average, and anion vacancies' 0.6 eV; formation energies were 0.5 eV off for Schottky and Frenkel pairs, nearly all in halides, and a like calculation of neutral oxygen vacancies was 0.8 eV off."}}, "run_times": {"this_property": ["Our DFT code, r²SCAN single point (8 atoms, 75 k-points): 5 s on 4 vCPUs (Intel Xeon).", "Our DFT code, HSE06 single point with band energies (8 atoms, 75 k-points, bands at 1 k-point): 31 s on 16 vCPUs (Intel Xeon).", "Our DFT code, r²SCAN single point with band energies (8 atoms, 147 k-points, bands at 4 k-points): 4 s on 4 vCPUs (AMD EPYC 9R45).", "Our DFT code, r²SCAN DFPT Γ-point phonons, permittivity and Born charges with their ground state (8 atoms, 5×5×5 k-mesh, further k-points of its own for the field's response): 23 s on 16 vCPUs (AMD EPYC).", "Our DFT code, r²SCAN DFPT Γ-point phonons with their ground state (8 atoms, 432 k-points): 28 s on 16 vCPUs (AMD EPYC).", "pydefect, finite-size charge corrections, 27 runs: 1 to 3 s each on 4 vCPUs, summing to 46 s.", "Its runs, timed or not, include those on the perfect crystal, and any on an element, but not those behind its hull of competing phases."]}}